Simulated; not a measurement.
{"formula": "LaMn2Ge2", "space_group": "I4/mmm", "property": "relaxed structure and formation energy", "method": {"name": "r²SCAN", "program": "dft", "known_error": "On magnetic metals in our tests, it missed measured formation enthalpies by 0.08 eV per atom and volumes by 2% on average."}, "notes": ["A learned potential took the relaxation's first steps, and DFT finished it. No distortion of lower symmetry was looked for, except any that an order of spins or orbitals brings, so the crystal may be unstable against one.", "The hull is built from a list of measured and predicted phases of these elements, in the same method. Most of those were relaxed by a learned potential and then loosely by DFT, which in a few left the potential's cell as it was.", "In our tests the cohesive energies of 22 transition metals missed by 0.4 eV per atom on average, and a compound carries its elements' errors in proportion.", "The states at the Fermi level are averaged over about 0.1 eV.", "The formation energy is relative to double hcp La, antiferromagnetic δ-Mn (lower in r²SCAN than its usual form) and diamond Ge.", "Our list of phases has no other structure of this formula, so none was compared.", "r²SCAN can give a metal moments that are too large, or that the real one lacks, and can choose the wrong order.", "r²SCAN's large moments on Mn made several metals' volumes over 5% too large in our tests."], "caution": "Some of these results are doubtful; see the notes after them.", "values": {"formation_energy_eV_per_atom": -0.653, "energy_above_hull_meV_per_atom": 0, "cohesive_energy_eV_per_atom": 4.28, "band_gap_eV": 0.0, "states_at_fermi_level_per_eV_per_atom": 0.42, "unenhanced_sommerfeld_coefficient_mJ_per_K2_per_mol_of_atoms": 1.0, "density_g_per_cm3": 6.63, "volume_Å3_per_atom": 19.73, "magnetic_order": "antiferromagnetic", "kind_of_order_is_decided_in_this_method": true, "net_moment_μB_per_formula_unit": 0.0, "dimensions_of_bonding": 3, "is_polar": false, "nearest_neighbours_Å": {"Mn–Ge": 2.55, "La–Ge": 3.27}, "neighbours": {"La": "8 Ge at 3.27 Å and 8 Mn at 3.47 Å", "Mn": "4 Ge at 2.55 Å, 4 Mn at 2.99 Å and 4 La at 3.47 Å", "Ge": "4 Mn at 2.55 Å, 1 Ge at 2.64 Å and 4 La at 3.27 Å"}, "lowest_mixture_of_other_formulas": [{"formula": "LaMnGe2", "space_group": "Pnma", "share_of_atoms": 0.8, "formation_energy_eV_per_atom": -0.647, "structure_is_from": "Alexandria"}, {"formula": "Mn", "share_of_atoms": 0.2}], "energy_above_that_mixture_meV_per_atom": -136}, "measured": ["The measured magnetic order is ferromagnetic, in a conical spiral with its net moment along c, at 28 K, by neutron diffraction, on a powder (Siebeneichler et al., Scientific Reports, 2022).", "The measured net moment is about 3.12 μB per formula unit, the net moment of a noncollinear order, at 10 K, by SQUID magnetometry, on a single crystal (Gong et al., arXiv:2102.05837, 2021).", "The measured ordered moment of its Mn atoms is about 3.13 μB, the total of in-plane spiral and ferromagnetic components, at 28 K, by neutron diffraction, on a powder (Siebeneichler et al., Scientific Reports, 2022).", "The measured Néel temperature is 425 K, with a ferromagnetic component too below 325 K (quoted by Siebeneichler et al., Scientific Reports, 2022).", "The measured direction of the moments is on a cone at 59° to c, at 28 K, by neutron diffraction, on a powder (Siebeneichler et al., Scientific Reports, 2022).", "A real order can be non-collinear, or repeat over a longer distance than any of the few arrangements that are calculated.", "A measured moment includes the orbital part, which a calculation without spin–orbit coupling leaves out.", "An ordered moment that is measured by neutrons includes the orbital part, and in an antiferromagnet is lowered by zero-point fluctuations of the spins, while a calculated one is the spin within a sphere.", "Measured: saturation moment per atom 0.62 μB (single crystal, 0 K, magnetization).", "Measured: saturation moment per atom 0.6 μB (ThCr2Si2 type, powder, 4.2 K, at 20 kOe, Faraday method).", "Measured: saturation moment per atom 0.624 μB (single crystal, 10 K, SQUID magnetometry)."], "structure": {"cell": {"a": 4.235, "c": 11.003}, "sites": [["La", "2a", 0, 0, 0], ["Mn", "4d", 0, 0.5, 0.25], ["Ge", "4e", 0, 0, 0.3798]], "relaxed_in": "r²SCAN", "before_relaxation": {"source": "a calculated one from the Materials Project", "space_group": "I4/mmm", "cell": {"a": 4.24, "c": 11.183}, "sites": [["La", "2a", 0, 0, 0], ["Mn", "4d", 0, 0.5, 0.25], ["Ge", "4e", 0, 0, 0.383]]}}, "notes_on_the_results": {"notes": ["The relaxed crystal is itself among the listed phases, one from the Materials Project, and the Materials Project or the COD lists a sample in its space group.", "In its magnetic order, a distortion shifts atoms by up to 0.03 Å, which is averaged out in the structure that is given."]}, "run_times": {"relaxation_and_ground_state": ["r²SCAN single point, 7 runs (spin-polarised): from 6 s (5 atoms, 100 k-points) to 60 s (5 atoms, 864 k-points) on 4 vCPUs, summing to 2.9 min.", "r²SCAN single point, 8 runs (spin-polarised): from 8 s (10 atoms, 256 k-points, light settings) to 32 s (20 atoms, 256 k-points) on 16 vCPUs, summing to 2.3 min.", "r²SCAN relaxation (5 atoms, 400 k-points, spin-polarised, 8 steps): 64 s on 4 vCPUs (AMD EPYC).", "r²SCAN relaxation, 3 runs (spin-polarised, 5 steps): from 33 s (10 atoms, 200 k-points) to 47 s (20 atoms, 98 k-points) on 16 vCPUs (AMD EPYC), summing to 2.0 min.", "r²SCAN single point with band energies (20 atoms, 256 k-points, bands at 75 k-points, spin-polarised): 32 s on 16 vCPUs (AMD EPYC).", "Together these used 93 vCPU-minutes."]}}